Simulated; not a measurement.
{"formula": "PbMgO3", "space_group": "R3c", "property": "orbital make-up of the electronic states", "method": {"name": "r²SCAN, with Löwdin's projections of the states", "program": "our DFT code", "known_error": "In our tests on 61 crystals, our DFT code and VASP agreed within 0.05 eV on a centre and 1 point on a share nine times in ten, but another choice of orbitals often changes a share by 10 to 60% of itself, and typically moves a centre by 0.1 eV, or by 0.3 for an early metal's d and 0.7 for a metal's p."}, "notes": ["Our DFT code projects the states on free atoms' orbitals, made orthogonal by Löwdin's method, and our own script averages over energy, so counts and shares are approximate.", "A shell's centre is the mean energy of the middle 80% of its filled states, over all its element's atoms, and its marks are the means around their 10% and 90% points. Its count includes its share of the bonds, so a formally empty shell has one too.", "What a shell has below the lowest energy that is counted, as in the 2s bands of N, O and F, is left out, so its count can be short.", "Energies are from the valence-band top, and states are counted down to −12 eV, or −17 for Pb 6s. A shell may have gaps between its marks, so its centre is a mean and needn't be a level. Weight in a distant band can pull a mark far out, and the centre too.", "The shares of the highest filled and the lowest empty state are means over any states that are degenerate with them. Those within 0.3 eV can differ, since a flatter band nearby can outweigh that state.", "The rest of the states lies in shells that aren't named, such as most elements' outer s, or in no orbital, as between the atoms. Most metals' empty p shells aren't projected on, so their neighbours' counts and shares take in part of that weight.", "These states are calculated without spin–orbit coupling, which would split Pb 6p.", "The remaining notes are on the crystal's structure and ground state.", "The gap in r²SCAN is typically 20 to 30% too narrow, by our tests."], "caution": "The crystal's structure or ground state is in some doubt; see the notes after the results.", "structure": {"cell": {"a": 5.397, "c": 14.343}, "sites": [["Pb", "6a", 0, 0, 0], ["Mg", "6a", 0, 0, 0.2129], ["O", "18b", 0.0463, 0.3593, 0.2786]], "relaxed_in": "r²SCAN", "starting_structure": "a calculated one, made by putting other elements into a structure from the Materials Project or the Crystallography Open Database and relaxing it with the learned potential PET-OMat"}, "values": {"filled_shells": {"Pb 6s": {"electrons_per_atom": 1.0, "centre_eV": -6.52, "lower_mark_eV": -7.7, "upper_mark_eV": -4.6}, "Pb 6p": {"electrons_per_atom": 0.9, "centre_eV": -2.93, "lower_mark_eV": -4.1, "upper_mark_eV": -1.4}, "O 2p": {"electrons_per_atom": 5.1, "centre_eV": -1.61, "lower_mark_eV": -4.2, "upper_mark_eV": -0.3}}, "shares_within_0.3_eV_of_the_valence_band_top_percent": {"O 2p": 97, "the rest": 3}, "shares_within_0.3_eV_of_the_conduction_band_bottom_percent": {"O 2p": 53, "Pb 6s": 23, "Pb 6p": 1, "the rest": 24}, "shares_of_the_highest_filled_state_percent": {"O 2p": 97, "the rest": 3}, "shares_of_the_lowest_empty_state_percent": {"O 2p": 50, "Pb 6s": 22, "the rest": 28}}, "ground_state": {"method": "r²SCAN", "program": "our DFT code", "energy_above_hull_meV_per_atom": 0, "magnetic_order": "none"}, "notes_on_the_results": {"notes": ["The remaining notes are on the crystal's structure and ground state.", "Only estimates put some other structures of this formula higher, so one may still be lower. They rest partly on a stored DFT result in VASP's r²SCAN, shifted by a fit to the scale of our DFT code's r²SCAN, and partly on structures that a learned potential relaxed, and DFT didn't."]}, "run_times": {"this_property": ["Our DFT code, r²SCAN single point with density of states (10 atoms, 6×6×6 k-mesh, 13×13×13 k-mesh for the density of states): 23 s on 16 vCPUs (Intel Xeon)."]}}